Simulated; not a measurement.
{"formula": "CoO", "space_group": "Fm-3m", "property": "relaxed structure and ground state", "method": {"name": "r²SCAN", "program": "VASP 6.6.1", "in_general": "The crystal is relaxed with density functional theory in VASP, a plane-wave PAW code, using r²SCAN, a meta-GGA functional, with spin. DFT starts from a learned potential's guess (PET-MAD or PET-OMat) where that lies near the starting structure, and from the starting structure too where the guess goes far. A few collinear magnetic orders are tried wherever a moment survives, and the relaxation keeps the starting symmetry unless such an order lowers it. All this is at 0 K, for perfectly ordered crystals, without zero-point energy, spin–orbit coupling, a Hubbard U or long-range dispersion forces. VASP gives the energies, forces and stresses, and our own optimiser moves the atoms and the cell, with the stress corrected for the finite cutoff."}, "caution": "Some of these results are doubtful; see the notes after them.", "values": {"volume_Å3_per_atom": 9.47, "density_g_per_cm3": 6.57, "formation_energy_eV_per_atom": -1.088, "cohesive_energy_eV_per_atom": 4.84, "band_gap_eV": 0.89, "least_direct_gap_eV": 1.44, "magnetic_order": "antiferromagnetic", "net_spin_moment_μB_per_formula_unit": 0.0, "largest_atomic_spin_moment_μB": 2.51}, "structure": {"cell": {"a": 4.232}, "sites": [["Co", "4a", 0, 0, 0], ["O", "4b", 0.5, 0.5, 0.5]], "relaxed_in": "r²SCAN", "starting_structure": "a measured one from the Crystallography Open Database", "before_relaxation": {"space_group": "Fm-3m", "cell": {"a": 4.263}, "sites": [["Co", "4a", 0, 0, 0], ["O", "4b", 0.5, 0.5, 0.5]]}}, "measured": ["Measured at an unlisted temperature: a = 4.263 Å (Sasaki et al., Proceedings of the Japan Academy Series B, 1979; COD 1533087). The relaxed volume is 2.2% smaller."], "notes_on_the_results": {"notes": ["Relaxed CoO: space group Fm-3m, 2 atoms in the primitive cell, 9.47 Å³ per atom, 6.57 g/cm³", "Neighbours: Co has 6 O at 2.12 Å [CoO₆ octahedron]. O has 6 Co at 2.12 Å. The shortest Co–Co distance is 2.99 Å.", "Formation energy: −1.088 eV per atom, from ferromagnetic fcc Co (space group Fm-3m, lower in r²SCAN than its usual form) and O₂ molecules.", "Cohesive energy: 4.84 eV per atom, from free atoms. The elements' own are Co 4.70, O 2.81. These all leave out spin–orbit coupling, which usually lowers a free atom's energy more than a bound one's, and so would probably lower the crystal's cohesive energy by up to about 0.05 eV per atom.", "Magnetism: antiferromagnetic, with no net moment. Spins are opposed in half of the Co–Co pairs at 2.99 Å and in all at 4.23 Å. The spins form alternating (111) layers, 2.4 Å apart. The pairs that O bridges at over 140° are Co–O–Co at 4.23 Å (180°), all opposed. The moments within atomic spheres, whose radii are about 0.4 of each atom's shortest bond and so grow with it, are Co ±2.51 μB.", "This is the lowest state found from 15 collinear starts. On the structure to which parallel spins first relaxed, rougher runs with fewer k-points give the states these energies in meV per Co, by the share of Co–Co pairs that are opposed: this order (half at 2.98 Å and all at 4.21 Å), −359; 1/3 at 2.98 Å and 1/3 at 4.21 Å, −99; 2/3 at 2.98 Å and none at 4.21 Å, −70; 1/4 at 2.98 Å and half at 4.21 Å, −33; parallel, 0. With each relaxed and with the full k-points, this state lies 240 meV per Co below parallel spins. The list leaves out further states, from −22 up. In the list, the states at −99, −70, −33 and 0 are metals.", "The starting symmetry leaves electrons in a partly filled degenerate level, which this order's lower symmetry splits. Parallel spins weren't found with it split alike, so the difference between the two isn't a coupling of spins alone, and isn't counted as one.", "This order strains the crystal by up to 0.5%, which is averaged out in the structure above.", "Band gap (r²SCAN): 0.89 eV, indirect. The least direct gap is 1.44 eV. That is in the zone of the magnetic cell, which is twice as large as the crystal's primitive cell and folds its bands."]}, "run_times": {"this_calculation": ["VASP, r²SCAN single point, 22 runs: from 14 s (2 atoms, 9×9×9 k-mesh, light settings) to 8.9 min (4 atoms, 500 k-points, spin-polarised) on 4 vCPUs (AMD EPYC), summing to 32 min.", "The learned potential PET-OMat, finite-difference Hessian to precondition DFT's relaxation, 5 runs: from 7 s (2 atoms) to 11 s (4 atoms) on 4 vCPUs (AMD EPYC), summing to 42 s.", "VASP, r²SCAN relaxation, 3 runs (spin-polarised): from 1.8 min (2 atoms, 13×13×13 k-mesh, 3 steps) to 6.1 min (4 atoms, 256 k-points, 2 steps) on 4 vCPUs (AMD EPYC), summing to 11 min.", "VASP, r²SCAN relaxation, 2 runs (2 atoms, spin-polarised): 85 s (2,400 k-points, 2 steps) and 3.1 min (18×18×18 k-mesh, 3 steps) on 16 vCPUs (AMD EPYC).", "VASP, r²SCAN single point with band energies, 2 runs (4 atoms, 500 k-points, spin-polarised): 4.6 min (bands at 301 k-points) and 10 min (bands at 324 k-points) on 4 vCPUs (AMD EPYC).", "Together these used 5.1 vCPU-hours."]}}